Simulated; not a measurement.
{"formula": "C15H11ClO", "space_group": "P-1", "property": "relaxed structure and formation energy", "method": {"name": "r²SCAN+rVV10", "program": "dft", "known_error": "On molecular and organic crystals with hydrogen in our tests, none with a Hubbard U, it put 14 formation energies 0.1 eV per atom below their measured enthalpies, and made volumes 5% too small, on average. Its competing phases and elements may have used any of our builds. Put on one zero, their energies agreed within 0.13 meV per atom in nine of ten, but about one magnetic run in fifty ended in another state."}, "notes": ["The hull is built from a list of measured and predicted phases of these elements, in the same method. Most of those were relaxed by a learned potential and then loosely by DFT, which in a few left the potential's cell as it was.", "The formation energy leaves out zero-point energy, which matters with so much hydrogen.", "The cohesive energy is relative to free atoms, and not to free molecules.", "An organic compound can lie far above the hull and still keep, since its bonds change only over high barriers.", "The groups are judged by their atoms' distances, and leave out bonds to metals.", "A label such as C1 counts that element's sites, in the structure's order.", "The formation energy is relative to graphite, H₂ molecules, O₂ molecules and Cl₂ molecules.", "Our list of phases has no other structure of this formula, so none was compared.", "In a crystal of molecules, the gap in r²SCAN+rVV10 was typically 35 to 45% narrower than by G₀W₀ in our tests."], "structure": {"cell": {"a": 5.787, "b": 7.421, "c": 12.98, "alpha": 81.84, "beta": 88.54, "gamma": 86.06}, "sites": [["C", "2i", 0.0079, 0.1529, 0.1687], ["C", "2i", 0.0125, 0.7837, 0.5496], ["C", "2i", 0.0723, 0.8029, 0.736], ["C", "2i", 0.0773, 0.1674, 0.3485], ["C", "2i", 0.0948, 0.2802, 0.6219], ["C", "2i", 0.1576, 0.2608, 0.5232], ["C", "2i", 0.1662, 0.3099, 0.8046], ["C", "2i", 0.2316, 0.0776, 0.1555], ["C", "2i", 0.241, 0.3331, 0.7], ["C", "2i", 0.3028, 0.0923, 0.3364], ["C", "2i", 0.3019, 0.3574, 0.8818], ["C", "2i", 0.3773, 0.0463, 0.2404], ["C", "2i", 0.411, 0.5435, 0.2479], ["C", "2i", 0.4556, 0.4071, 0.675], ["C", "2i", 0.4868, 0.5681, 0.1444], ["H", "2i", 0.001, 0.2523, 0.8248], ["H", "2i", 0.0821, 0.7483, 0.3541], ["H", "2i", 0.2464, 0.7437, 0.7262], ["H", "2i", 0.2405, 0.3388, 0.9619], ["H", "2i", 0.2474, 0.4839, 0.2679], ["H", "2i", 0.2899, 0.0438, 0.0803], ["H", "2i", 0.3344, 0.2772, 0.4955], ["H", "2i", 0.3817, 0.5271, 0.0848], ["H", "2i", 0.4201, 0.0678, 0.4014], ["H", "2i", 0.4494, 0.014, 0.7692], ["H", "2i", 0.4828, 0.5738, 0.4051], ["O", "2i", 0.222, 0.7787, 0.5302], ["Cl", "2i", 0.1744, 0.809, 0.9382]], "relaxed_in": "r²SCAN+rVV10", "before_relaxation": {"source": "a measured one from the Crystallography Open Database", "space_group": "P-1", "cell": {"a": 5.839, "b": 7.598, "c": 13.13, "alpha": 83.18, "beta": 89.42, "gamma": 86.66}, "sites": [["C", "2i", 0.006, 0.1529, 0.172], ["C", "2i", 0.0152, 0.7793, 0.5492], ["C", "2i", 0.073, 0.8001, 0.7346], ["C", "2i", 0.0736, 0.1707, 0.3498], ["C", "2i", 0.0952, 0.2813, 0.6224], ["C", "2i", 0.1548, 0.2663, 0.5252], ["C", "2i", 0.1734, 0.3058, 0.8048], ["C", "2i", 0.2258, 0.076, 0.1603], ["C", "2i", 0.2434, 0.3331, 0.702], ["C", "2i", 0.295, 0.0946, 0.3394], ["C", "2i", 0.3103, 0.3519, 0.8822], ["C", "2i", 0.3677, 0.0461, 0.2451], ["C", "2i", 0.4125, 0.5427, 0.2439], ["C", "2i", 0.4534, 0.4099, 0.6786], ["C", "2i", 0.4828, 0.572, 0.1421], ["H", "2i", 0.0309, 0.2552, 0.8217], ["H", "2i", 0.0577, 0.744, 0.3582], ["H", "2i", 0.2241, 0.749, 0.7281], ["H", "2i", 0.2623, 0.3313, 0.9517], ["H", "2i", 0.2713, 0.4897, 0.2604], ["H", "2i", 0.2771, 0.0448, 0.0956], ["H", "2i", 0.3081, 0.285, 0.5035], ["H", "2i", 0.3893, 0.54, 0.0892], ["H", "2i", 0.3955, 0.0762, 0.3966], ["H", "2i", 0.483, 0.0084, 0.7613], ["H", "2i", 0.4964, 0.5707, 0.3906], ["O", "2i", 0.221, 0.7758, 0.5307], ["Cl", "2i", 0.1735, 0.8102, 0.9348]]}}, "values": {"formation_energy_eV_per_atom": -0.056, "energy_above_hull_meV_per_atom": 209, "cohesive_energy_eV_per_atom": 5.25, "band_gap_eV": 2.31, "gap_is_direct": true, "least_direct_gap_eV": 2.31, "density_g_per_cm3": 1.46, "volume_Å3_per_atom": 9.83, "magnetic_order": "none", "covalent_groups_of_non_metals_per_formula_unit": {"C15H11ClO": 1}, "dimensions_of_bonding": 0, "is_polar": false, "nearest_neighbours_Å": {"C–H": 1.08, "C–O": 1.23, "C–C": 1.35, "C–Cl": 1.74}, "neighbours": {"C1": "2 C at 1.38 and 1.39 Å (122° apart) and 1 Cl at 1.74 Å", "C2": "1 O at 1.23 Å and 2 C at 1.47 and 1.49 Å", "C3, C5, C6, C7, C8, C10, C11, C12, C13, C14 and C15": "1 H at 1.08 to 1.09 Å and 2 C at 1.35 to 1.47 Å (C–C–C 119 to 126°)", "C4 and C9": "3 C at 1.40 to 1.49 Å", "H1, H2, H3, H4, H5, H6, H7, H8, H9, H10 and H11": "1 C at 1.08 to 1.09 Å", "O": "1 C at 1.23 Å", "Cl": "1 C at 1.74 Å"}, "lowest_mixture_of_other_formulas": [{"formula": "C", "share_of_atoms": 0.464}, {"formula": "CH4", "space_group": "I-43m", "share_of_atoms": 0.357, "formation_energy_eV_per_atom": -0.258, "structure_is_from": "the Materials Project"}, {"formula": "(H3O)Cl", "space_group": "R3m", "share_of_atoms": 0.179, "formation_energy_eV_per_atom": -0.969, "structure_is_from": "the Materials Project"}], "energy_above_that_mixture_meV_per_atom": 209}, "measured": ["Measured at 110 K: a = 5.839 Å, b = 7.598 Å, c = 13.130 Å, α = 83.18°, β = 89.42° and γ = 86.66° (Jasinski et al., Acta Crystallographica E, 2010; COD 2224791). The relaxed volume is 4.7% smaller. In the measured cell, the relaxed fractional coordinates put every atom but H within 0.09 Å of its measured place, and every H within 0.23 Å. A measured place of H is often rough, above all where it was found with X-rays, which hardly see H and put it too near the atom that it is bonded to."], "notes_on_the_results": {"notes": ["DFT reaches this structure both by itself and after a learned potential has taken the relaxation's first steps. No distortion of lower symmetry was looked for, except any that an order of spins or orbitals brings, so the crystal may be unstable against one.", "The strongest bonds, judged by their lengths, form separate C₁₅H₁₁OCl groups, and the shortest contact between those is H–H at 2.45 Å. Between atoms other than H it is C–O at 3.22 Å.", "No moments survive from a start with parallel spins.", "The band gap is direct, at the zone-boundary point k = (0.5, 0.5, 0.5). The conduction bands are as low at a point near k = (0.32, 0.41, −0.33), to within 0.01 eV. Here k is in the reciprocal axes of the conventional cell."]}, "run_times": {"relaxation_and_ground_state": ["The learned potential PET-MAD, first guess at the structure, which DFT may not use (56 atoms): 34 s on 4 vCPUs (Intel Xeon).", "r²SCAN+rVV10 single point, 2 runs (56 atoms, 18 k-points, spin-polarised): 17 to 19 s each on 16 vCPUs (Intel Xeon).", "r²SCAN+rVV10 relaxation, 5 runs (56 atoms): from 12 s (18 k-points, 2 steps) to 29 s (18 k-points, 12 steps) on 16 vCPUs (Intel Xeon), summing to 1.8 min.", "r²SCAN+rVV10 single point with band energies, 3 runs (56 atoms, 18 k-points): from 16 s (bands at 15 k-points) to 32 s (bands at 82 k-points) on 16 vCPUs (Intel Xeon), summing to 72 s.", "Together these used 59 vCPU-minutes."]}}